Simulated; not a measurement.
{"formula": "InAlAs2", "space_group": "R3m", "property": "vacancy", "of": {"defect": "As vacancy", "site": ["As", "3a", 0, 0, 0.6186], "charge": 0}, "method": {"name": "r²SCAN+rVV10 supercell, relaxed in a fixed cell", "program": "dft", "known_error": "In 25 pure metals the vacancy's energy was 0.3 eV from the measured one on average and up to 1.1 eV off, and five vacancies other than O's in compounds with a gap were 0.2 to 1.1 eV too low; no alloy or metallic compound was checked, and of magnetic compounds only two oxides, whose O vacancies were 0.3 and 0.9 eV too high."}, "notes": ["It is in a supercell of 64 atoms that repeats every 11.7 Å.", "In the compound the chemical potential of As is at most its element's, and wherever it is lower, the vacancy costs less by as much.", "Only the neutral defect was calculated, though in a crystal with a gap a charged one may cost less.", "An element's sites are numbered in the order in which the structure lists them."], "caution": "The crystal's structure or ground state is in some doubt; see the notes after the results.", "structure": {"cell": {"a": 4.149, "c": 20.368}, "sites": [["In", "3a", 0, 0, 0], ["Al", "3a", 0, 0, 0.4989], ["As", "3a", 0, 0, 0.1293], ["As", "3a", 0, 0, 0.6186]], "relaxed_in": "r²SCAN+rVV10", "starting_structure": "a guess, made by putting other elements into another crystal's structure, and relaxing or resizing it with learned potentials"}, "values": {"formation_energy_with_its_atom_put_in_its_element_eV": 2.84, "the_same_with_no_atom_moved_eV": 3.71, "element_as": "grey As (space group R-3m)", "change_of_net_moment_muB": 1.0}, "ground_state": {"method": "r²SCAN+rVV10", "program": "dft", "energy_above_hull_meV_per_atom": 25, "magnetic_order": "none"}, "notes_on_the_results": {"notes": ["Of the sites that DFT relaxed, the cheapest is As2.", "Relaxing moves the nearest atoms: 1 Al by 0.12 Å outwards; 3 In by 0.48 Å inwards on average. The distances that shorten by 0.4 Å or more, to under 3.6 Å, are 3 In–In from 4.15 to 3.29 Å.", "The crystal's gap in r²SCAN+rVV10 is 1.10 eV, and the vacancy leaves 1.0 electrons in it, about 0.8 eV above the valence band (from 0.7 to 1.2 eV in this cell). Its empty levels lie down to about 0.1 eV under the conduction band.", "The final run's finer k-points raised the vacancy's energy by 0.18 eV, which is included. A learned potential (PET-OMat) gave DFT its first guess, and found no other low minimum by pushing the atoms around this vacancy. From the undistorted crystal, DFT reached the same energy. A further site was relaxed only with that potential, which puts As1 higher, though it can misrank them.", "The remaining notes are on the crystal's structure and ground state.", "The crystal lies 25 meV per atom above another structure of this formula, one from Alexandria in space group I-42d.", "At its size, the gap in r²SCAN+rVV10 is typically 20 to 40% too narrow, by our tests, and can be under half the real one."]}, "run_times": {"this_property": ["The learned potential PET-OMat, relaxations of a supercell with a vacancy (63 atoms, 2 defect positions): 39 s on 16 vCPUs (Intel Xeon).", "r²SCAN+rVV10 relaxation in a fixed cell, 5 runs (4 k-points): from 21 s (63 atoms, 5 steps) to 61 s (63 atoms, spin-polarised, 6 steps) on 16 vCPUs (AMD EPYC), summing to 3.4 min.", "r²SCAN+rVV10 single point, 6 runs (63 atoms, spin-polarised): from 24 s (4 k-points) to 1.8 min (3×3×3 k-mesh) on 16 vCPUs (AMD EPYC), summing to 4.1 min.", "r²SCAN+rVV10 single point, 2 runs (4 atoms): 5 s (64 k-points) and 8 s (432 k-points) on 4 vCPUs (AMD EPYC).", "Together these used 2.2 vCPU-hours.", "Its runs, timed or not, include those on the perfect crystal, but not any shared ones behind its element's energy."]}}